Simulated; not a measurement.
{"formula": "TlSrPSe4", "space_group": "P2_1/m", "property": "electric field gradients and quadrupole couplings", "method": {"name": "r²SCAN+rVV10", "program": "dft", "known_error": "In our tests on 74 crystals, 83 quadrupole couplings of various elements lay typically 10% from the measured ones, and within 25% four times in five, though small ones can be far off."}, "notes": ["The gradients are for atoms at rest. Vzz is the tensor's principal value of largest size. A coupling is the size of eQVzz/h, for the isotope's tabulated quadrupole moment Q (Stone, IAEA, INDC(NDS)-0833, 2021). A site's number counts its element's sites in the structure's order.", "Spin–orbit coupling is left out, which can move the gradients at and beside Tl. In our tests it moved some heavy elements' by next to nothing, and Bi's in Bi₂Se₃ by over half.", "We haven't compared a gradient at Tl with measurement, so the known error doesn't cover it.", "The remaining notes are on the crystal's structure and ground state.", "The gap in r²SCAN+rVV10 is typically 20 to 30% too narrow, by our tests."], "caution": "Some of these results are doubtful; see the notes after them.", "structure": {"cell": {"a": 6.937, "b": 6.916, "c": 8.692, "beta": 107.55}, "sites": [["Tl", "2e", 0.2255, 0.25, 0.4259], ["Sr", "2e", 0.2639, 0.25, 0.9476], ["P", "2e", 0.7024, 0.25, 0.7961], ["Se", "2e", 0.8701, 0.25, 0.0577], ["Se", "2e", 0.8966, 0.25, 0.6388], ["Se", "4f", 0.5035, 0.0023, 0.2538]], "relaxed_in": "r²SCAN+rVV10", "starting_structure": "a calculated one from the Alexandria database"}, "values": {"sites": {"Tl": {"Vzz_1e21_V_per_m2": 4.43, "asymmetry": 0.51}, "Sr": {"Vzz_1e21_V_per_m2": -3.01, "asymmetry": 0.7, "Vzz_axis": "at 24° to its shortest bond (to Se)", "isotope": "87Sr", "quadrupole_coupling_size_MHz": 22.2, "highest_NQR_line_MHz": 3.54}, "P": {"Vzz_1e21_V_per_m2": 0.48, "asymmetry": 0.81}, "Se1": {"Vzz_1e21_V_per_m2": 46.1, "asymmetry": 0.02}, "Se2": {"Vzz_1e21_V_per_m2": 46.5, "asymmetry": 0.07}, "Se3": {"Vzz_1e21_V_per_m2": 42.9, "asymmetry": 0.05}}}, "ground_state": {"method": "r²SCAN+rVV10", "program": "dft", "energy_above_hull_meV_per_atom": 6, "magnetic_order": "none"}, "notes_on_the_results": {"notes": ["Where the asymmetry is near 1, Vzz's sign and axis say little."]}, "run_times": {"this_property": ["r²SCAN+rVV10 single point with electric field gradients (14 atoms, 96 k-points): 13 s on 16 vCPUs (Intel Xeon)."]}}